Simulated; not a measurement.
{"formula": "V5Mo6Al", "space_group": "Cmmm", "property": "orbital make-up of the electronic states", "method": {"name": "r²SCAN, with Löwdin's projections of the states", "program": "our DFT code", "known_error": "In our tests on 61 crystals, our DFT code and VASP agreed within 0.05 eV on a centre and 1 point on a share nine times in ten, but another choice of orbitals often changes a share by 10 to 60% of itself, and typically moves a centre by 0.1 eV, or by 0.3 for an early metal's d and 0.7 for a metal's p."}, "notes": ["Our DFT code projects the states on free atoms' orbitals, made orthogonal by Löwdin's method, and our own script averages over energy, so counts and shares are approximate.", "A shell's centre is the mean energy of the middle 80% of its filled states, over all its element's atoms, and its marks are the means around their 10% and 90% points. Its count includes its share of the bonds, so a formally empty shell has one too.", "Energies are from the Fermi level, and states are counted down to −17 eV. A shell may have gaps between its marks, so its centre is a mean and needn't be a level. Weight in a distant band can pull a mark far out, and the centre too.", "Densities of states are of both spins, and are converged to about 5%, except beside narrow peaks and in dips. Those at the Fermi level are averaged over about 0.1 eV, so beside a steep edge they take in its tail.", "The rest of the states lies in shells that aren't named, such as most elements' outer s, or in no orbital, as between the atoms. Most metals' empty p shells aren't projected on, so their neighbours' counts and shares take in part of that weight.", "The remaining notes are on the crystal's structure and ground state.", "r²SCAN can give a metal moments that are too large, or that the real one lacks, and can choose the wrong order."], "structure": {"cell": {"a": 4.409, "b": 9.279, "c": 8.563}, "sites": [["V", "2a", 0, 0, 0], ["V", "4i", 0, 0.3375, 0], ["V", "4j", 0, 0.3245, 0.5], ["Mo", "4l", 0, 0.5, 0.2537], ["Mo", "8n", 0, 0.1673, 0.2443], ["Al", "2d", 0, 0, 0.5]], "relaxed_in": "r²SCAN", "starting_structure": "a calculated one from the Alexandria database"}, "values": {"filled_shells": {"V 3d": {"electrons_per_atom": 3.9, "centre_eV": -1.58, "lower_mark_eV": -3.5, "upper_mark_eV": -0.3}, "Mo 4d": {"electrons_per_atom": 5.3, "centre_eV": -2.45, "lower_mark_eV": -4.2, "upper_mark_eV": -0.7}, "Al 3p": {"electrons_per_atom": 2.4, "centre_eV": -3.0, "lower_mark_eV": -4.9, "upper_mark_eV": -0.7}}, "states_at_the_fermi_level_per_eV_per_atom": 0.81, "mean_states_per_eV_per_atom_in_ranges_from_the_fermi_level": {"−1.5 to 0 eV": 1.15, "−0.3 to 0 eV": 0.89, "0 to 0.3 eV": 0.85, "0 to 1.5 eV": 0.67}, "shares_at_the_fermi_level_percent": {"V 3d": 50, "Mo 4d": 34, "Al 3p": 3, "the rest": 12}, "states_at_the_fermi_level_per_eV_per_atom_of_its_element": {"V 3d": 0.98, "Mo 4d": 0.56, "Al 3p": 0.27}}, "ground_state": {"method": "r²SCAN", "program": "our DFT code", "energy_above_hull_meV_per_atom": 80, "magnetic_order": "ferrimagnetic"}, "notes_on_the_results": {"notes": ["Within 1.5 eV of the Fermi level the density of states, per eV and atom and averaged over about 0.1 eV, is highest (1.32) at the lower end of that range. Within 1.5 eV of the Fermi level it is lowest (0.42) at +0.70 eV."]}, "run_times": {"this_property": ["Our DFT code, r²SCAN single point with density of states (12 atoms, 324 k-points, 2,312-point k-mesh for the density of states, spin-polarised): 2.2 min on 16 vCPUs (Intel Xeon)."]}}